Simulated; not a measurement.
{"formula": "Ca2Mg3Au4", "space_group": "P2_1/c", "property": "relaxed structure and formation energy", "method": {"name": "r²SCAN", "program": "our DFT code", "known_error": "On alloys and other crystals with few anions or none in our tests, it missed measured formation enthalpies by 0.05 eV per atom and volumes by 1.5% on average. Its competing phases and elements may have used any of our builds. Put on one zero, their energies agreed within 0.13 meV per atom in nine of ten, but about one magnetic run in fifty ended in another state."}, "notes": ["A learned potential took the relaxation's first steps, and DFT finished it. No distortion of lower symmetry was looked for, except any that an order of spins or orbitals brings, so the crystal may be unstable against one.", "The values with spin–orbit coupling rest on a further run, with no atom moved. All the others leave it out. In our tests on six compounds, our DFT code and VASP differed by 0.01 eV per atom on average in the coupling's effect on the formation energy.", "The hull is built from a list of measured and predicted phases of these elements, in the same method. Most of those were relaxed by a learned potential and then loosely by DFT, which in a few left the potential's cell as it was.", "In our tests the cohesive energies of 22 transition metals missed by 0.4 eV per atom on average, and a compound carries its elements' errors in proportion.", "The states at the Fermi level are averaged over about 0.1 eV.", "A label such as Mg1 counts that element's sites, in the structure's order.", "The formation energy is relative to fcc Ca, hcp Mg and fcc Au.", "Our list of phases has no other structure of this formula, so none was compared."], "values": {"formation_energy_eV_per_atom": -0.703, "energy_above_hull_meV_per_atom": 0, "cohesive_energy_eV_per_atom": 3.26, "band_gap_eV": 0.0, "states_at_fermi_level_per_eV_per_atom": 0.39, "unenhanced_sommerfeld_coefficient_mJ_per_K2_per_mol_of_atoms": 0.91, "density_g_per_cm3": 8.09, "volume_Å3_per_atom": 21.47, "magnetic_order": "none", "formation_energy_with_spin_orbit_eV_per_atom": -0.714, "band_gap_with_spin_orbit_eV": 0.0, "states_at_fermi_level_with_spin_orbit_per_eV_per_atom": 0.38, "dimensions_of_bonding": 3, "is_polar": false, "nearest_neighbours_Å": {"Mg–Au": 2.72, "Ca–Au": 3.01}, "neighbours": {"Ca": "7 Au at 3.01 to 3.18 Å, 4 Mg at 3.49 to 3.55 Å and 1 Ca at 3.68 Å", "Mg1": "6 Au (2 at 2.89, 2 at 2.90 and 2 at 2.92 Å), 4 Mg (2 at 3.26 and 2 at 3.29 Å) and 4 Ca (2 at 3.49 and 2 at 3.55 Å)", "Mg2": "6 Au at 2.72 to 2.88 Å, 2 Mg at 3.26 and 3.29 Å and 2 Ca at 3.50 and 3.53 Å", "Au1": "5 Mg at 2.72 to 2.90 Å, 1 Au at 2.85 Å and 3 Ca (1 at 3.01, 1 at 3.13 and 1 at 3.16 Å)", "Au2": "4 Mg at 2.76 to 2.92 Å, 1 Au at 2.91 Å and 4 Ca at 3.07 to 3.18 Å"}, "lowest_mixture_of_other_formulas": [{"formula": "MgAu", "space_group": "Pm-3m", "share_of_atoms": 0.444, "formation_energy_eV_per_atom": -0.61, "structure_is_from": "the Materials Project"}, {"formula": "CaMgAu", "space_group": "Pnma", "share_of_atoms": 0.333, "formation_energy_eV_per_atom": -0.685, "structure_is_from": "OQMD"}, {"formula": "CaAu", "space_group": "P2_1/m", "share_of_atoms": 0.222, "formation_energy_eV_per_atom": -0.853, "structure_is_by_analogy": true}], "energy_above_that_mixture_meV_per_atom": -14}, "structure": {"cell": {"a": 7.438, "b": 7.438, "c": 7.446, "beta": 110.24}, "sites": [["Ca", "4e", 0.3114, 0.1723, 0.4437], ["Mg", "2a", 0, 0, 0], ["Mg", "4e", 0.2485, 0.663, 0.2521], ["Au", "4e", 0.0012, 0.6355, 0.8653], ["Au", "4e", 0.416, 0.5455, 0.6441]], "relaxed_in": "r²SCAN", "before_relaxation": {"source": "a calculated one from the Alexandria database", "space_group": "P2_1/c", "cell": {"a": 7.504, "b": 7.474, "c": 7.568, "beta": 110.86}, "sites": [["Ca", "4e", 0.3111, 0.1721, 0.4445], ["Mg", "2a", 0, 0, 0], ["Mg", "4e", 0.2488, 0.6619, 0.2528], ["Au", "4e", 0.0018, 0.6359, 0.8648], ["Au", "4e", 0.4144, 0.5461, 0.6441]]}}, "notes_on_the_results": {"notes": ["The relaxed crystal is itself among the listed phases, one from Alexandria.", "No lower state came from starting with parallel spins."]}, "run_times": {"relaxation_and_ground_state": ["The learned potential PET-MAD, first guess at the structure, which DFT may not use (18 atoms): 13 s on 4 vCPUs (Intel Xeon).", "Our DFT code, r²SCAN single point (18 atoms, 3×3×3 k-mesh, spin-polarised): 25 s on 4 vCPUs (Intel Xeon).", "Our DFT code, r²SCAN single point, 4 runs (18 atoms): from 8 s (90 k-points, light settings) to 20 s (240 k-points) on 16 vCPUs (AMD EPYC), summing to 54 s.", "Our DFT code, r²SCAN relaxation (18 atoms, 96 k-points, 4 steps): 17 s on 16 vCPUs (AMD EPYC).", "Our DFT code, r²SCAN single point with band energies (18 atoms, 128 k-points, bands at 192 k-points): 29 s on 16 vCPUs (AMD EPYC).", "Our DFT code, r²SCAN single point with density of states (18 atoms, 48 k-points, 384-point k-mesh for the density of states): 24 s on 16 vCPUs (AMD EPYC).", "Our DFT code, r²SCAN+SOC single point with density of states (18 atoms, 48 k-points, 384-point k-mesh for the density of states): 89 s on 16 vCPUs (AMD EPYC).", "Together these used 59 vCPU-minutes."]}}